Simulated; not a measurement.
{"formula": "LuAgO2", "space_group": "R-3m", "property": "dielectric response", "method": {"name": "r²SCAN perturbation theory, at 0 K", "program": "dft", "known_error": "In our tests against measurements, in r²SCAN, electronic permittivities under 5, in transition metals' compounds, were typically 10% off (4 crystals), and static ones under 20 were 4% off (85, mostly measured at room temperature)."}, "notes": ["The indices and the reflectance, at normal incidence, hold well below the gap and above the vibrations, and the polarisability is by Clausius and Mossotti's relation. A single permittivity is a mean over directions, and the single index and the reflectance follow from the mean electronic permittivity. The principal indices are listed lowest first, and the birefringence is their spread.", "Tensors have x along a and y in the plane of a and b, and a Born tensor is that of the atom at its site's listed position, with a row for each direction of the field.", "The listed frequencies are harmonic, at Γ and transverse, with each degenerate set given once. Stability away from Γ wasn't calculated.", "The remaining notes are on the crystal's structure and ground state.", "r²SCAN puts Cu's and Ag's filled d levels too high, so such a compound's gap is typically 0.8 to 1.5 eV too narrow, and can close."], "caution": "Some of these results are doubtful; see the notes after them.", "values": {"static_permittivity": 10.3, "electronic_permittivity": 4.84, "ionic_permittivity": 5.48, "refractive_index": 2.2, "principal_refractive_indices": [2.158, 2.22, 2.22], "birefringence": 0.063, "reflectance_below_the_gap": 0.141, "electronic_polarisability_Å3_per_formula_unit": 8.36, "static_permittivity_tensor": [[11.5, 0, 0], [0, 11.5, 0], [0, 0, 8.04]], "electronic_permittivity_tensor": [[4.93, 0, 0], [0, 4.93, 0], [0, 0, 4.66]], "born_charges_e": [{"site": "Ag", "mean": 0.85, "tensor": [[0.37, 0, 0], [0, 0.37, 0], [0, 0, 1.8]]}, {"site": "Lu", "mean": 3.86, "tensor": [[4.15, 0, 0], [0, 4.15, 0], [0, 0, 3.28]]}, {"site": "O", "mean": -2.35, "tensor": [[-2.26, 0, 0], [0, -2.26, 0], [0, 0, -2.54]]}], "infrared_active_frequencies_cm-1": [76, 201, 304, 510], "permittivity_that_each_adds": [0.16, 0.26, 4.19, 0.87], "other_optical_frequencies_cm-1": [396, 622], "highest_polar_longitudinal_frequency_cm-1": 639}, "structure": {"cell": {"a": 3.4, "c": 18.7}, "sites": [["Ag", "3a", 0, 0, 0], ["Lu", "3b", 0, 0, 0.5], ["O", "6c", 0, 0, 0.1106]], "relaxed_in": "r²SCAN", "starting_structure": "a calculated one from the Materials Project"}, "ground_state": {"method": "r²SCAN", "program": "dft", "energy_above_hull_meV_per_atom": 0, "magnetic_order": "none"}, "notes_on_the_results": {"notes": ["The k-mesh may be coarse for the vibrations. It wasn't refined further, since a small error in their forces would change the static permittivity by under 4%.", "Of the 5.48 that the ions add to the mean permittivity, 4.19 comes from the vibration at 304 cm⁻¹ (kinetic energy 88% O and 11% Lu) and 0.87 from that at 510 cm⁻¹ (86% O and 12% Ag). The lowest vibration that adds 0.1 or more is at 76 cm⁻¹ (65% Ag and 33% Lu), and adds 0.16. The polar vibrations' mean frequency, weighted by what each adds and taken over inverse squares, is 256 cm⁻¹.", "The lowest optical vibration's kinetic energy is 65% Ag and 33% Lu, and the highest one's 100% O.", "The structure's symmetry forbids piezoelectricity."]}, "run_times": {"this_property": ["r²SCAN DFPT Γ-point phonons, permittivity and Born charges with their ground state (4 atoms, 196 k-points, further k-points of its own for the field's response): 22 s on 4 vCPUs (AMD EPYC)."]}}